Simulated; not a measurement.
{"formula": "KLiMoCl6", "space_group": "Cc", "property": "Bader charges", "method": {"name": "r²SCAN+U+rVV10 (U = 2.7 eV on Mo), with Bader's analysis of the density", "program": "our DFT code", "known_error": "In our tests on over 100 crystals, our DFT code's and VASP's mean charges of an element differed by 0.01 e in the median, and by about 0.3 e at most, in perchlorates, where our DFT code's match a calculation with all the electrons."}, "notes": ["Sites are numbered by element in the order of the structure's list, and are given only where an element's atoms differ by 0.05 e or more.", "A Bader charge is not an oxidation state: in a salt it's usually smaller, and in an alloy it also counts how the atoms share the space.", "Our own script averages the atoms' charges, and gives any maximum of the density on a bond between two like atoms of a non-metal or metalloid to those atoms.", "The remaining notes are on the crystal's structure and ground state.", "r²SCAN+U+rVV10 can choose the wrong magnetic order, or give one to a crystal that really has none.", "With a U, an order of the d orbitals can distort a crystal far more than it really does."], "caution": "The crystal's structure or ground state is in some doubt; see the notes after the results.", "structure": {"cell": {"a": 6.374, "b": 11.173, "c": 13.4, "beta": 90.65}, "sites": [["K", "4a", 0, 0.0018, 0], ["Li", "4a", 0.0097, 0.3383, 0.7495], ["Mo", "4a", 0.4988, 0.1668, 0.7497], ["Cl", "4a", 0.1338, 0.4929, 0.1448], ["Cl", "4a", 0.1742, 0.1878, 0.1476], ["Cl", "4a", 0.199, 0.1827, 0.6449], ["Cl", "4a", 0.3101, 0.3176, 0.3519], ["Cl", "4a", 0.3293, 0.3151, 0.8544], ["Cl", "4a", 0.3734, 0.012, 0.8536]], "relaxed_in": "r²SCAN+U+rVV10 (U = 2.7 eV on Mo)", "starting_structure": "a calculated one from the Alexandria database"}, "values": {"mean_charges_e": {"K": 0.88, "Li": 0.91, "Mo": 2.03, "Cl": -0.64}, "charges_of_unlike_sites_e": {"Cl1": -0.67, "Cl2": -0.64, "Cl3": -0.6, "Cl4": -0.64, "Cl5": -0.67, "Cl6": -0.6}, "mean_basin_volumes_Å3": {"K": 21.6, "Li": 3.5, "Mo": 12.4, "Cl": 32.5}}, "ground_state": {"method": "r²SCAN+U+rVV10", "program": "our DFT code", "energy_above_hull_meV_per_atom": 35, "magnetic_order": "ferromagnetic", "kind_of_order_is_decided_in_this_method": false}, "notes_on_the_results": {"notes": ["The basins leave out 3% of the cell, where the density is under 0.001 electrons per bohr³.", "The remaining notes are on the crystal's structure and ground state.", "The crystal's relaxation began in space group P-31c with 18 atoms in the primitive cell, and didn't keep that symmetry.", "The magnetic order is undecided, since the lowest states are too close to rank with confidence.", "The gap depends on the order: in r²SCAN+U+rVV10 and on the same k-points, another state, with opposed spins and no net moment, has a gap that is 0.06 eV wider.", "The gap in r²SCAN+U+rVV10 may be too narrow, but a U on Mo or W can also open a gap in a crystal that is really a metal."]}, "run_times": {"this_property": ["Our DFT code, r²SCAN+U+rVV10 single point with Bader charges (18 atoms, 80 k-points, spin-polarised): 34 s on 16 vCPUs (AMD EPYC)."]}}